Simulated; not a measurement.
{"formula": "AgMgGaF6", "space_group": "P-31c", "property": "spin–orbit splittings at the band edges", "method": {"name": "r²SCAN with spin–orbit coupling", "program": "dft", "known_error": "In our tests on 11 semiconductors with no atom heavier than tellurium, r²SCAN's split-off energies were typically 5% under the measured ones (in Carrier and Wei, arXiv:cond-mat/0403409), while its gaps are usually too narrow, and its spin splittings have had only one test against measurement (Sakano et al., arXiv:1205.3005)."}, "notes": ["The bands, and so the gap, were made self-consistent with spin–orbit coupling, with no atom moved.", "The crystal has an inversion, which with time reversal keeps every level twofold, so no band's spins are split.", "The remaining notes are on the crystal's structure and ground state.", "r²SCAN puts Cu's and Ag's filled d levels too high, so such a compound's gap is typically 1 to 2 eV too narrow, and can close."], "structure": {"cell": {"a": 5.202, "c": 10.284}, "sites": [["Ag", "2b", 0, 0, 0], ["Mg", "2c", "1/3", "2/3", 0.25], ["Ga", "2d", "2/3", "1/3", 0.25], ["F", "12i", 0.0132, 0.3806, 0.6482]], "relaxed_in": "r²SCAN", "starting_structure": "a calculated one from the Alexandria database"}, "values": {"r²SCAN_gap_without_the_coupling_eV": 2.98, "r²SCAN_gap_with_the_coupling_eV": 2.89, "valence_top_at": "Γ", "conduction_bottom_at": "Γ", "valence_spin_splitting_meV": 0, "valence_spin_splitting_coefficient_α_eV_Å": 0, "conduction_spin_splitting_meV": 0, "conduction_spin_splitting_coefficient_α_eV_Å": 0}, "ground_state": {"method": "r²SCAN", "program": "dft", "energy_above_hull_meV_per_atom": 28, "magnetic_order": "none"}, "notes_on_the_results": {"notes": ["Without the coupling, neither edge is a threefold level that lies clear of the other bands, so no split-off energy is given."]}, "run_times": {"this_property": ["r²SCAN+SOC single point with band energies (18 atoms, 48 k-points, with a search for the band edges over many further k-points): 13 s on 16 vCPUs (AMD EPYC)."]}}